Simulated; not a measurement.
{"formula": "RuRhAlSi", "space_group": "F-43m", "property": "relaxed structure and formation energy", "method": {"name": "r²SCAN", "program": "dft", "known_error": "On alloys and other crystals with few anions or none in our tests, it missed measured formation enthalpies by 0.05 eV per atom and volumes by 1.5% on average. Its competing phases and elements may have used any of our builds. Put on one zero, their energies agreed within 0.13 meV per atom in nine of ten, but about one magnetic run in fifty ended in another state."}, "notes": ["A learned potential took the relaxation's first steps, and DFT finished it. No distortion of lower symmetry was looked for, except any that an order of spins or orbitals brings, so the crystal may be unstable against one.", "The hull is built from a list of measured and predicted phases of these elements, in the same method. Most of those were relaxed by a learned potential and then loosely by DFT, which in a few left the potential's cell as it was.", "In our tests the cohesive energies of 22 transition metals missed by 0.4 eV per atom on average, and a compound carries its elements' errors in proportion.", "The states at the Fermi level are averaged over about 0.1 eV.", "The formation energy is relative to hcp Ru, fcc Rh, fcc Al and diamond Si.", "Our list of phases has no other structure of this formula, so none was compared."], "values": {"formation_energy_eV_per_atom": -0.843, "energy_above_hull_meV_per_atom": 70, "cohesive_energy_eV_per_atom": 5.84, "band_gap_eV": 0.0, "states_at_fermi_level_per_eV_per_atom": 0.3, "unenhanced_sommerfeld_coefficient_mJ_per_K2_per_mol_of_atoms": 0.7, "density_g_per_cm3": 8.46, "volume_Å3_per_atom": 12.72, "magnetic_order": "none", "dimensions_of_bonding": 3, "is_polar": false, "nearest_neighbours_Å": {"Rh–Al": 2.55, "Ru–Al": 2.55, "Ru–Si": 2.55}, "neighbours": {"Ru": "4 Al at 2.55 Å, 4 Si at 2.55 Å and 6 Rh at 2.94 Å", "Rh": "4 Al at 2.55 Å, 4 Si at 2.55 Å and 6 Ru at 2.94 Å", "Al": "4 Rh at 2.55 Å, 4 Ru at 2.55 Å and 6 Si at 2.94 Å", "Si": "4 Ru at 2.55 Å, 4 Rh at 2.55 Å and 6 Al at 2.94 Å"}, "lowest_mixture_of_other_formulas": [{"formula": "RhAl", "space_group": "Pm-3m", "share_of_atoms": 0.5, "formation_energy_eV_per_atom": -1.167, "structure_is_from": "the Materials Project"}, {"formula": "RuSi", "space_group": "P2_13", "share_of_atoms": 0.5, "formation_energy_eV_per_atom": -0.66, "structure_is_from": "the Materials Project"}], "energy_above_that_mixture_meV_per_atom": 70}, "structure": {"cell": {"a": 5.882}, "sites": [["Ru", "4a", 0, 0, 0], ["Rh", "4b", 0.5, 0.5, 0.5], ["Al", "4c", 0.25, 0.25, 0.25], ["Si", "4d", 0.75, 0.75, 0.75]], "relaxed_in": "r²SCAN", "before_relaxation": {"source": "a calculated one from the Alexandria database", "space_group": "F-43m", "cell": {"a": 5.94}, "sites": [["Ru", "4a", 0, 0, 0], ["Rh", "4b", 0.5, 0.5, 0.5], ["Al", "4c", 0.25, 0.25, 0.25], ["Si", "4d", 0.75, 0.75, 0.75]]}}, "notes_on_the_results": {"notes": ["No lower state came from starting with parallel spins.", "Its electrons could fill whole bands, but these overlap the next by at least 0.71 eV."]}, "run_times": {"relaxation_and_ground_state": ["The learned potential PET-MAD, first guess at the structure, which DFT may not use (4 atoms): 11 s on 4 vCPUs (AMD EPYC).", "r²SCAN single point, 4 runs (4 atoms): from 5 s (9×9×9 k-mesh, light settings) to 7 s (9×9×9 k-mesh, spin-polarised, light settings) on 4 vCPUs (AMD EPYC), summing to 25 s.", "r²SCAN relaxation, 2 runs (4 atoms, 4 steps): 7 s (9×9×9 k-mesh) and 13 s (16×16×16 k-mesh) on 4 vCPUs (AMD EPYC).", "r²SCAN single point with band energies (4 atoms, 1,024 k-points, bands at 145 k-points): 10 s on 4 vCPUs (AMD EPYC).", "Together these used 4.4 vCPU-minutes."]}}